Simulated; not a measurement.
{"formula": "LaAg3Al2", "space_group": "Cmcm", "property": "relaxed structure and formation energy", "method": {"name": "r²SCAN", "program": "dft", "known_error": "On alloys and other crystals with few anions or none in our tests, it missed measured formation enthalpies by 0.05 eV per atom and volumes by 1.5% on average. Its competing phases and elements may have used any of our builds. Put on one zero, their energies agreed within 0.13 meV per atom in nine of ten, but about one magnetic run in fifty ended in another state."}, "notes": ["A learned potential took the relaxation's first steps, and DFT finished it. No distortion of lower symmetry was looked for, except any that an order of spins or orbitals brings, so the crystal may be unstable against one.", "The hull is built from a list of measured and predicted phases of these elements, in the same method. Most of those were relaxed by a learned potential and then loosely by DFT, which in a few left the potential's cell as it was.", "In our tests the cohesive energies of 22 transition metals missed by 0.4 eV per atom on average, and a compound carries its elements' errors in proportion.", "The states at the Fermi level are averaged over about 0.1 eV.", "A label such as Ag1 counts that element's sites, in the structure's order.", "The formation energy is relative to double hcp La, fcc Ag and fcc Al."], "structure": {"cell": {"a": 10.427, "b": 8.737, "c": 5.453}, "sites": [["La", "4c", 0, 0.1844, 0.25], ["Ag", "4c", 0, 0.5565, 0.25], ["Ag", "8g", 0.1854, 0.7801, 0.25], ["Al", "8e", 0.2853, 0, 0]], "relaxed_in": "r²SCAN", "before_relaxation": {"source": "a calculated one from the Alexandria database", "space_group": "Cmcm", "cell": {"a": 10.46, "b": 8.724, "c": 5.539}, "sites": [["La", "4c", 0, 0.1789, 0.25], ["Ag", "4c", 0, 0.5508, 0.25], ["Ag", "8g", 0.1817, 0.7822, 0.25], ["Al", "8e", 0.2848, 0, 0]]}}, "values": {"formation_energy_eV_per_atom": -0.309, "energy_above_hull_meV_per_atom": 49, "cohesive_energy_eV_per_atom": 3.6, "band_gap_eV": 0.0, "states_at_fermi_level_per_eV_per_atom": 0.43, "unenhanced_sommerfeld_coefficient_mJ_per_K2_per_mol_of_atoms": 1.01, "density_g_per_cm3": 6.9, "volume_Å3_per_atom": 20.7, "magnetic_order": "none", "dimensions_of_bonding": 3, "is_polar": false, "nearest_neighbours_Å": {"Ag–Al": 2.58, "La–Ag": 3.25}, "neighbours": {"La": "11 Ag (9 at 3.25 to 3.54 and 2 at 4.03 Å), 8 Al (4 at 3.65 and 4 at 3.80 Å) and 2 La at 4.22 Å", "Ag1": "4 Al at 2.67 Å, 4 Ag (2 at 2.75 and 2 at 2.90 Å) and 3 La (1 at 3.25 and 2 at 3.54 Å)", "Ag2": "4 Al (2 at 2.58 and 2 at 2.82 Å), 3 Ag (1 at 2.75 and 2 at 3.09 Å) and 4 La (2 at 3.36, 1 at 3.39 and 1 at 4.03 Å) [1 more Ag at 3.87 Å]", "Al": "6 Ag (2 at 2.58, 2 at 2.67 and 2 at 2.82 Å), 2 Al at 2.73 Å and 2 La at 3.65 Å"}, "lowest_mixture_of_other_formulas": [{"formula": "La2Ag5Al5", "space_group": "Pmmm", "share_of_atoms": 0.8, "formation_energy_eV_per_atom": -0.394, "structure_is_from": "Alexandria"}, {"formula": "La14Ag51", "space_group": "P-6", "share_of_atoms": 0.155, "formation_energy_eV_per_atom": -0.253, "structure_is_from": "the Materials Project"}, {"formula": "Ag", "share_of_atoms": 0.045}], "energy_above_that_mixture_meV_per_atom": 45}, "measured": ["Measured on LaAl2Ag3 (P6/mmm): volume 20.21 Å³/atom (diffraction)."], "notes_on_the_results": {"notes": ["The crystal lies 49 meV per atom above another structure of this formula, one from the Materials Project in space group Cmmm. That structure has a formation energy of −0.359 eV per atom and 20.2 Å³ per atom, and is listed with 6 atoms in its primitive cell. On its own mesh of k-points, that structure's gap is zero in r²SCAN.", "No lower state came from starting with parallel or opposed spins."]}, "run_times": {"relaxation_and_ground_state": ["The learned potential PET-MAD, first guess at the structure, which DFT may not use (12 atoms): 15 s on 4 vCPUs (Intel Xeon).", "r²SCAN single point, 6 runs (12 atoms): from 18 s (128 k-points, light settings) to 53 s (128 k-points, spin-polarised, light settings) on 4 vCPUs (Intel Xeon), summing to 3.5 min.", "r²SCAN single point, 5 runs: from 9 s (12 atoms, 360 k-points) to 42 s (24 atoms, 64 k-points, spin-polarised, light settings) on 16 vCPUs, summing to 2.0 min.", "r²SCAN relaxation (12 atoms, 180 k-points, 6 steps): 17 s on 16 vCPUs (Intel Xeon).", "r²SCAN single point with band energies (12 atoms, 192 k-points, bands at 171 k-points): 11 s on 16 vCPUs (AMD EPYC).", "Together these used 54 vCPU-minutes."]}}